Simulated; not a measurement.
{"formula": "LaYMg6", "space_group": "R-3m", "property": "relaxed structure and formation energy", "method": {"name": "r²SCAN", "program": "dft", "known_error": "On alloys and other crystals with few anions or none in our tests, it missed measured formation enthalpies by 0.05 eV per atom and volumes by 1.5% on average. Its competing phases and elements may have used one too. Put on one zero, their energies agreed within 0.13 meV per atom in nine of ten, but about one magnetic run in fifty ended in another state."}, "notes": ["A learned potential took the relaxation's first steps, and DFT finished it. No distortion of lower symmetry was looked for, except any that an order of spins or orbitals brings, so the crystal may be unstable against one.", "The hull is built from a list of measured and predicted phases of these elements, in the same method. Most of those were relaxed by a learned potential and then loosely by DFT, which in a few left the potential's cell as it was.", "In our tests the cohesive energies of 22 transition metals missed by 0.4 eV per atom on average, and a compound carries its elements' errors in proportion.", "The states at the Fermi level are averaged over about 0.1 eV.", "A label such as Mg1 counts that element's sites, in the structure's order.", "The formation energy is relative to double hcp La, hcp Y (ferromagnetic in r²SCAN, unlike the real metal; the moments lower that metal by about 40 meV per Y atom) and hcp Mg.", "The relaxed crystal is itself among the listed phases, one from the Materials Project."], "structure": {"cell": {"a": 5.229, "c": 25.738}, "sites": [["La", "3a", 0, 0, 0], ["Y", "3b", 0, 0, 0.5], ["Mg", "6c", 0, 0, 0.1268], ["Mg", "6c", 0, 0, 0.2487], ["Mg", "6c", 0, 0, 0.3775]], "relaxed_in": "r²SCAN", "before_relaxation": {"source": "a calculated one from the Materials Project", "space_group": "R-3m", "cell": {"a": 5.224, "c": 25.665}, "sites": [["La", "3a", 0, 0, 0], ["Y", "3b", 0, 0, 0.5], ["Mg", "6c", 0, 0, 0.1271], ["Mg", "6c", 0, 0, 0.2489], ["Mg", "6c", 0, 0, 0.3773]]}}, "values": {"formation_energy_eV_per_atom": -0.121, "energy_above_hull_meV_per_atom": 4, "cohesive_energy_eV_per_atom": 2.41, "band_gap_eV": 0.0, "states_at_fermi_level_per_eV_per_atom": 0.47, "unenhanced_sommerfeld_coefficient_mJ_per_K2_per_mol_of_atoms": 1.11, "density_g_per_cm3": 3.05, "volume_Å3_per_atom": 25.39, "magnetic_order": "none", "dimensions_of_bonding": 3, "is_polar": false, "nearest_neighbours_Å": {"Mg–Mg": 3.14, "Y–Mg": 3.15, "La–Mg": 3.23}, "neighbours": {"La": "14 Mg (6 at 3.23, 2 at 3.26 and 6 at 3.72 Å)", "Y": "14 Mg (2 at 3.15, 6 at 3.19 and 6 at 3.68 Å)", "Mg1": "10 Mg (4 at 3.14 to 3.21 and 6 at 3.65 to 3.69 Å), 3 Y at 3.19 Å and 1 La at 3.26 Å", "Mg2": "8 Mg at 3.14 to 3.31 Å, 3 Y at 3.68 Å and 3 La at 3.72 Å", "Mg3": "1 Y at 3.15 Å, 10 Mg at 3.19 to 3.78 Å and 3 La at 3.23 Å"}, "lowest_mixture_of_other_formulas": [{"formula": "LaMg3", "space_group": "Fm-3m", "share_of_atoms": 0.5, "formation_energy_eV_per_atom": -0.152, "structure_is_from": "the Materials Project"}, {"formula": "YMg3", "space_group": "Fm-3m", "share_of_atoms": 0.5, "formation_energy_eV_per_atom": -0.097, "structure_is_from": "the Materials Project"}], "energy_above_that_mixture_meV_per_atom": 4}, "notes_on_the_results": {"notes": ["Learned potentials relaxed some other structures of this formula and put them higher, and DFT didn't calculate them, so one may still be lower. The nearest are in space groups P-6m2 and Cmmm, and are estimated to lie about 30 and 65 meV per atom higher.", "No moments survive from a start with parallel spins."]}, "run_times": {"relaxation_and_ground_state": ["The learned potential PET-MAD, first guess at the structure, which DFT may not use (8 atoms): 11 s on 4 vCPUs (AMD EPYC).", "r²SCAN single point, 4 runs (8 atoms): from 7 s (196 k-points, light settings) to 13 s (500 k-points) on 4 vCPUs (AMD EPYC), summing to 41 s.", "r²SCAN relaxation (8 atoms, 196 k-points, 5 steps): 17 s on 4 vCPUs (AMD EPYC).", "r²SCAN single point with band energies (8 atoms, 256 k-points, bands at 150 k-points): 9 s on 16 vCPUs (AMD EPYC).", "Together these used 7.0 vCPU-minutes."]}}